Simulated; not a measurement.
{"formula": "Cs2PdCrS4", "space_group": "Fddd", "property": "relaxed structure and formation energy", "method": {"name": "r²SCAN+rVV10", "program": "dft"}, "notes": ["A learned potential took the relaxation's first steps, and DFT finished it. No distortion of lower symmetry was looked for, except any that an order of spins or orbitals brings, so the crystal may be unstable against one.", "The hull is built from a list of measured and predicted phases of these elements, in the same method. Most of those were relaxed by a learned potential and then loosely by DFT, which in a few left the potential's cell as it was.", "In our tests the cohesive energies of 22 transition metals missed by 0.4 eV per atom on average, and a compound carries its elements' errors in proportion.", "Our list of phases has no other structure of this formula, so none was compared."], "caution": "Some of these results are doubtful; see the notes after them.", "values": {"formation_energy_eV_per_atom": -0.969, "energy_above_hull_meV_per_atom": 111, "cohesive_energy_eV_per_atom": 3.73, "band_gap_eV": 0.4, "gap_is_direct": false, "least_direct_gap_eV": 0.43, "density_g_per_cm3": 4.1, "volume_Å3_per_atom": 27.94, "magnetic_order": "none", "dimensions_of_bonding": 3, "is_polar": false, "nearest_neighbours_Å": {"Cr–S": 2.13, "Pd–S": 2.37, "Cs–S": 3.4}, "neighbours": {"Cs": "8 S at 3.40 to 3.71 Å", "Pd": "4 S at 2.37 Å and 2 Cr at 2.73 Å [PdS₄ tetrahedron, angles 97 to 117°]", "Cr": "4 S at 2.13 Å and 2 Pd at 2.73 Å [CrS₄ tetrahedron, angles 107 to 114°]", "S": "1 Cr at 2.13 Å, 1 Pd at 2.37 Å (Cr–S–Pd 74°) and 4 Cs at 3.40 to 3.71 Å"}, "lowest_mixture_of_other_formulas": [{"formula": "Cs2Pd3S4", "space_group": "Fmmm", "share_of_atoms": 0.375, "formation_energy_eV_per_atom": -0.896, "structure_is_from": "the Materials Project"}, {"formula": "Cs3CrS4", "space_group": "Pnma", "share_of_atoms": 0.3, "formation_energy_eV_per_atom": -1.216, "structure_is_from": "Alexandria"}, {"formula": "CsCr3S5", "space_group": "C2/m", "share_of_atoms": 0.263, "formation_energy_eV_per_atom": -1.2, "structure_is_by_analogy": true}, {"formula": "Cs2S3", "space_group": "Cmc2_1", "share_of_atoms": 0.062, "formation_energy_eV_per_atom": -1.021, "structure_is_from": "the Materials Project"}], "energy_above_that_mixture_meV_per_atom": 111}, "structure": {"origin_choice": 2, "cell": {"a": 5.453, "b": 14.008, "c": 23.411}, "sites": [["Cs", "16g", 0.125, 0.125, 0.3024], ["Pd", "8a", 0.125, 0.125, 0.125], ["Cr", "8b", 0.125, 0.125, 0.625], ["S", "32h", 0.0888, 0.2842, 0.8218]], "relaxed_in": "r²SCAN+rVV10", "before_relaxation": {"source": "a calculated one from the Alexandria database", "space_group": "Fddd", "origin_choice": 2, "cell": {"a": 5.503, "b": 14.339, "c": 24.305}, "sites": [["Cs", "16g", 0.125, 0.125, 0.3011], ["Pd", "8a", 0.125, 0.125, 0.125], ["Cr", "8b", 0.125, 0.125, 0.625], ["S", "32h", 0.088, 0.2857, 0.8232]]}}, "notes_on_the_results": {"notes": ["With a gap as narrow as this crystal's, r²SCAN+rVV10 can put the wrong valley lowest, as it does in Ge.", "Through its 4 S, Pd shares edges with 2 Cr. Through its 4 S, Cr shares edges with 2 Pd. That count leaves out Cs.", "The formation energy is relative to bcc Cs, fcc Pd (ferromagnetic in r²SCAN+rVV10, unlike the real metal; the moments lower that metal by about 10 meV per Pd atom), antiferromagnetic bcc Cr and orthorhombic S₈.", "No lower state came from starting with parallel or opposed spins.", "The band gap is indirect, from a point near k = (0.53, 0.03, 0.03) to Γ. The least direct gap lies at a point near k = (0.51, 0.03, 0.04). Here k is in the reciprocal axes of the conventional cell.", "In r²SCAN+rVV10, a gap as narrow as this crystal's is often half the real one, or less."], "on_the_method": {"known_error": "On compounds with a large volume per atom in our tests, it missed measured formation enthalpies by 0.06 eV per atom and volumes by 1.7% on average. Its competing phases and elements may have used any of our builds. Put on one zero, their energies agreed within 0.13 meV per atom in nine of ten, but about one magnetic run in fifty ended in another state."}}, "run_times": {"relaxation_and_ground_state": ["The learned potential PET-OMat, first guess at the structure, which DFT may not use (16 atoms): 5 s on 4 vCPUs (AMD EPYC).", "r²SCAN+rVV10 single point, 2 runs (16 atoms): 9 s (48 k-points, light settings) and 23 s (20 k-points, spin-polarised) on 4 vCPUs (Intel Xeon).", "r²SCAN+rVV10 single point, 7 runs: from 10 s (16 atoms, 160 k-points) to 2.9 min (32 atoms, 80 k-points, spin-polarised, light settings) on 16 vCPUs (Intel Xeon), summing to 8.8 min.", "r²SCAN+rVV10 relaxation, 3 runs (16 atoms): from 12 s (40 k-points, 6 steps) to 30 s (80 k-points, spin-polarised, 7 steps) on 16 vCPUs (Intel Xeon), summing to 72 s.", "r²SCAN+rVV10 single point, 2 runs (16 atoms, 160 k-points, spin-polarised, light settings): 71 to 94 s each on 16 vCPUs (Intel Xeon).", "r²SCAN+rVV10 single point with band energies, 3 runs (16 atoms, 81 k-points): from 12 s (bands at 32 k-points) to 19 s (bands at 74 k-points) on 16 vCPUs (Intel Xeon), summing to 45 s.", "Together these used 3.6 vCPU-hours."]}}